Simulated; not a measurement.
{"formula": "AgCuP2O6", "space_group": "C2/c", "property": "phonon spectrum", "method": {"name": "harmonic phonons by finite displacements in r²SCAN", "program": "Our DFT code for the forces and phonopy 4.13 for the interpolation, with our own scripts for the force constants and sums", "known_error": "In our tests of r²SCAN, 11 of 136 crystals with a measured structure had an imaginary mode, and in 7 crystals whose lowest mode was at 20i to 73i cm⁻¹, VASP's lay within 9 cm⁻¹ of it."}, "notes": ["The force constants are from frozen waves at 6 distinct wavevectors, on a superlattice that is at least 9 Å across.", "The LO–TO splitting is from Born charges and ε∞ found by perturbation theory in our DFT code with r²SCAN.", "The optical frequencies at Γ are without the shift of the longitudinal modes.", "The zone's boundary is listed only where a wave doubles the cell.", "The dispersion's lines are in the reciprocal axes of the conventional cell, and run from Γ up to the wave that doubles the primitive cell. A point with * is interpolated, which is least sure for the lowest branches, and can make a real mode imaginary. At ζ = 0 the longitudinal modes have their shift for that direction. On a superlattice under 10 Å across, a low mode with * can be off by half or more, as one was in our test of HfVGe.", "A negative frequency is an imaginary one.", "Wavevectors q are in the reciprocal axes of the conventional cell.", "The remaining notes are on the crystal's structure and ground state.", "r²SCAN binds monovalent Cu in oxides too weakly against divalent Cu and the metal, by about 0.1 eV for each Cu atom in our test against measurement. So it makes Cu₂O unstable against CuO and Cu, though the real one is stable.", "r²SCAN puts Cu's and Ag's filled d levels too high, so such a compound's gap is typically 0.8 to 1.5 eV too narrow, and can close."], "caution": "Some of these results are doubtful; see the notes after them.", "structure": {"cell": {"a": 10.703, "b": 10.682, "c": 4.721, "beta": 106.02}, "sites": [["Ag", "4e", 0, 0.1127, 0.25], ["Cu", "4e", 0, 0.7195, 0.25], ["P", "8f", 0.2093, 0.4187, 0.2155], ["O", "8f", 0.1307, 0.3043, 0.1038], ["O", "8f", 0.1465, 0.0898, 0.7051], ["O", "8f", 0.16, 0.4675, 0.4871]], "relaxed_in": "r²SCAN", "starting_structure": "a calculated one from the Alexandria database"}, "values": {"has_imaginary_modes": true, "most_imaginary_frequency_cm-1": -28, "most_imaginary_at": "q = (1, 0, 0)", "highest_frequency_cm-1": 1324, "optical_frequencies_at_gamma_cm-1": [37, 47, 53, 59, 62, 71, 75, 80, 82, 86, 96, 103, 115, 116, 148, 159, 180, 185, 212, 221, 228, 257, 291, 303, 314, 321, 341, 375, 378, 406, 426, 456, 458, 476, 482, 492, 519, 559, 561, 577, 578, 673, 686, 762, 765, 867, 868, 1017, 1027, 1047, 1061, 1133, 1142, 1207, 1232, 1232, 1252], "highest_longitudinal_frequency_at_gamma_cm-1": 1324, "frequencies_at_zone_boundary_cm-1": {"q = (1, 0, 0)": [-28, 29, 43, 48, 48, 50, 57, 61, 65, 67, 83, 94, 94, 97, 121, 128, 137, 148, 164, 181, 182, 201, 220, 233, 264, 291, 308, 310, 318, 354, 366, 382, 400, 421, 457, 458, 479, 480, 505, 512, 560, 565, 578, 579, 677, 689, 760, 769, 868, 868, 1014, 1036, 1053, 1100, 1134, 1140, 1213, 1216, 1217, 1324], "q = (0, 0, 1/2)": [-19, -19, 29, 29, 50, 50, 70, 70, 78, 78, 93, 93, 103, 103, 113, 113, 176, 176, 190, 190, 213, 213, 253, 253, 291, 291, 295, 295, 348, 348, 371, 371, 424, 424, 428, 428, 488, 488, 526, 526, 555, 555, 558, 558, 720, 720, 732, 732, 970, 970, 985, 985, 1099, 1099, 1103, 1103, 1218, 1218, 1234, 1234], "q = (1/2, 1/2, 1/2)": [16, 26, 35, 44, 53, 65, 66, 69, 72, 80, 87, 92, 100, 102, 115, 120, 161, 162, 188, 192, 219, 222, 241, 252, 287, 297, 299, 301, 345, 354, 365, 374, 422, 424, 426, 430, 494, 497, 515, 520, 551, 556, 556, 561, 721, 723, 729, 732, 967, 973, 977, 987, 1097, 1102, 1102, 1107, 1216, 1217, 1228, 1242], "q = (1/2, 1/2, 0)": [25, 33, 45, 48, 54, 55, 59, 65, 71, 76, 80, 88, 89, 89, 99, 118, 133, 145, 162, 174, 189, 208, 222, 228, 273, 278, 308, 308, 324, 351, 374, 376, 407, 421, 457, 459, 479, 481, 499, 517, 558, 571, 575, 578, 678, 687, 763, 766, 867, 868, 1026, 1031, 1059, 1070, 1134, 1141, 1206, 1215, 1262, 1298], "q = (1, 0, 1/2)": [33, 33, 46, 46, 54, 54, 66, 66, 74, 74, 84, 84, 98, 98, 124, 124, 170, 170, 187, 187, 207, 207, 253, 253, 290, 290, 300, 300, 354, 354, 368, 368, 421, 421, 429, 429, 499, 499, 512, 512, 550, 550, 562, 562, 721, 721, 732, 732, 970, 970, 978, 978, 1098, 1098, 1107, 1107, 1223, 1223, 1231, 1231]}, "dispersion_cm-1": {"(ζ, 0, 0)": {"ζ = 0": [0, 0, 0, 37, 47, 59, 59, 62, 71, 75, 80, 86, 89, 96, 103, 116, 117, 153, 159, 180, 188, 212, 221, 228, 257, 298, 303, 314, 321, 341, 375, 380, 406, 426, 456, 458, 479, 482, 492, 519, 559, 561, 577, 578, 685, 686, 762, 765, 867, 868, 1017, 1027, 1047, 1061, 1134, 1142, 1207, 1232, 1252, 1322], "ζ = 1/2*": [9, 23, 42, 46, 54, 58, 59, 66, 73, 75, 84, 88, 90, 93, 99, 116, 128, 149, 160, 177, 189, 205, 222, 229, 272, 283, 306, 310, 320, 349, 374, 380, 406, 421, 455, 460, 479, 481, 497, 516, 558, 563, 578, 578, 683, 688, 760, 768, 867, 868, 1015, 1033, 1050, 1076, 1134, 1141, 1204, 1225, 1242, 1323], "ζ = 1": [-28, 29, 43, 48, 48, 50, 57, 61, 65, 67, 83, 94, 94, 97, 121, 128, 137, 148, 164, 181, 182, 201, 220, 233, 264, 291, 308, 310, 318, 354, 366, 382, 400, 421, 457, 458, 479, 480, 505, 512, 560, 565, 578, 579, 677, 689, 760, 769, 868, 868, 1014, 1036, 1053, 1100, 1134, 1140, 1213, 1216, 1217, 1324]}, "(0, ζ, 0)": {"ζ = 0": [0, 0, 0, 37, 47, 53, 62, 68, 71, 75, 80, 82, 86, 103, 115, 116, 130, 148, 163, 180, 185, 212, 221, 228, 257, 291, 307, 314, 321, 341, 375, 378, 407, 426, 456, 459, 476, 482, 504, 519, 559, 576, 577, 578, 673, 686, 765, 767, 867, 868, 1027, 1033, 1061, 1099, 1133, 1142, 1207, 1232, 1232, 1274], "ζ = 1/2*": [-22, 29, 40, 42, 52, 52, 57, 64, 64, 68, 79, 84, 89, 101, 119, 123, 132, 146, 165, 179, 183, 207, 221, 231, 260, 290, 306, 314, 318, 349, 371, 378, 403, 424, 457, 458, 478, 481, 504, 515, 560, 571, 577, 578, 675, 688, 763, 768, 867, 868, 1022, 1035, 1057, 1100, 1133, 1141, 1209, 1221, 1227, 1300], "ζ = 1": [-28, 29, 43, 48, 48, 50, 57, 61, 65, 67, 83, 94, 94, 97, 121, 128, 137, 148, 164, 181, 182, 201, 220, 233, 264, 291, 308, 310, 318, 354, 366, 382, 400, 421, 457, 458, 479, 480, 505, 512, 560, 565, 578, 579, 677, 689, 760, 769, 868, 868, 1014, 1036, 1053, 1100, 1134, 1140, 1213, 1216, 1217, 1324]}, "(0, 0, ζ)": {"ζ = 0": [0, 0, 0, 37, 47, 54, 59, 62, 71, 75, 80, 83, 86, 96, 103, 115, 116, 149, 159, 180, 186, 212, 221, 228, 257, 292, 303, 314, 321, 342, 375, 383, 406, 426, 456, 458, 482, 492, 519, 523, 559, 561, 578, 597, 673, 686, 762, 765, 868, 953, 1017, 1027, 1047, 1061, 1134, 1142, 1207, 1232, 1252, 1253], "ζ = 1/4*": [-20, 24, 27, 35, 55, 56, 67, 70, 76, 83, 86, 87, 96, 101, 102, 110, 153, 162, 169, 206, 212, 218, 229, 232, 257, 276, 298, 317, 320, 353, 380, 386, 396, 402, 455, 463, 488, 506, 518, 525, 544, 549, 568, 585, 683, 698, 751, 764, 904, 963, 1007, 1015, 1066, 1072, 1123, 1131, 1210, 1226, 1242, 1246], "ζ = 5/12*": [-20, -18, 30, 31, 48, 55, 71, 73, 75, 81, 91, 94, 97, 106, 106, 121, 166, 179, 180, 202, 208, 222, 244, 254, 283, 284, 295, 306, 333, 359, 363, 382, 406, 415, 440, 443, 486, 494, 523, 528, 546, 550, 563, 566, 706, 719, 732, 745, 949, 977, 988, 993, 1089, 1091, 1108, 1114, 1216, 1220, 1234, 1237], "ζ = 1/2": [-19, -19, 29, 29, 50, 50, 70, 70, 78, 78, 93, 93, 103, 103, 113, 113, 176, 176, 190, 190, 213, 213, 253, 253, 291, 291, 295, 295, 348, 348, 371, 371, 424, 424, 428, 428, 488, 488, 526, 526, 555, 555, 558, 558, 720, 720, 732, 732, 970, 970, 985, 985, 1099, 1099, 1103, 1103, 1218, 1218, 1234, 1234]}}, "density_of_states": {"bin_width_cm-1": 100, "percent_of_modes": [21, 12, 10, 11, 8, 11, 2, 4, 1, 3, 6, 3, 6, 0], "percent_imaginary": 0.6}, "mean_frequency_cm-1": null, "zero_point_energy_meV_per_atom": null, "vibrational_entropy_J_per_K_mol_atoms": null, "isochoric_heat_capacity_J_per_K_mol_atoms": null}, "ground_state": {"method": "r²SCAN", "program": "our DFT code", "energy_above_hull_meV_per_atom": 83, "magnetic_order": "none"}, "notes_on_the_results": {"notes": ["There are imaginary modes at 2 of the 6 wavevectors that were calculated. The lowest calculated mode is 28i cm⁻¹ at the zone-boundary point q = (1, 0, 0). It has 35% of its kinetic energy on Ag, 29% on O, 18% on P and 18% on Cu. So the crystal would distort at 0 K, unless zero-point motion prevents it. Heat can make such a structure stable, which harmonic phonons can't show.", "The sums over the modes don't count as values, since they need every mode to be real. With every imaginary mode, which is 0.6% of all, taken as a real one of the same size, the sums over the zone give a mean frequency of 456 cm⁻¹, a zero-point energy of 84.8 meV per atom, and at 298 K an entropy of 22.8 and a heat capacity of 16.9 J/(K·mol of atoms). The lowest gap in the spectrum runs from 465 to 476 cm⁻¹."]}, "run_times": {"this_property": ["Our DFT code, r²SCAN single point (20 atoms, 96 k-points): 37 s on 4 vCPUs (Intel Xeon).", "Our DFT code, r²SCAN single point, 140 runs: from 8 s (20 atoms, 96 k-points) to 91 s (40 atoms, 48 k-points) on 16 vCPUs, summing to 70 min.", "Our DFT code, r²SCAN DFPT permittivity and Born charges with their ground state (20 atoms, 75 k-points, further k-points of its own for the field's response): 29 s on 16 vCPUs (AMD EPYC).", "phonopy, phonon spectrum and thermal properties from given force constants (20 atoms): 8 s on 4 vCPUs (AMD EPYC).", "phonopy, phonon density of states from given force constants (20 atoms): 4 s on 4 vCPUs (AMD EPYC).", "phonopy, phonon dispersion from given force constants (20 atoms): 2 s on 4 vCPUs (AMD EPYC).", "Together these used 19 vCPU-hours."]}}